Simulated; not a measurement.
{"property": "how strain changes a hop's barrier", "host": "bcc Ta", "formula": "Ta", "defect": "Si on a site of Ta paired with a vacancy of Ta", "symbol": "Si_Ta–v_Ta", "method": "Plane-wave PAW DFT, in a supercell of 128 sites with 4×4×4 k-points, Methfessel–Paxton smearing of 0.2 eV and the defect's own symmetry, at 0 K and without vibrations, dispersion or spin–orbit coupling. The starts are the lowest form and the highest saddle of the lowest path for long-range travel that a search with elastic bands had found in r²SCAN, without strain and with an older build. That path keeps the vacancy within 4.7 Å of the guest. PBEsol relaxed the atoms to 0.005 eV/Å without strain, and to 0.01 at each strain of the series. The saddle, to twice those forces, came from a minimum-mode search on 2×2×2 k-points that tested its curvature and order once but not its ends, and was mostly followed by relaxations across that mode and our own Newton steps along it. r²SCAN and RPBE each moved the atoms again, without strain. Each method has its own lattice and elastic constants, and its cutoff's middle is 390 eV in PBEsol, 450 eV in r²SCAN and 390 eV in RPBE. Each relaxed cell was searched for lower electronic states of that symmetry. A strained one starts from the unstrained structure and magnetic order, so another form may come lower under strain. Dipoles come from the stress less the perfect supercell's, averaged over the defect's own symmetry.", "known_error": "This kind missed its check against measurements. The main methods missed five measured migration volumes, all small and four of them in metals, by 93% of their mean size on average, and one in its sign. PBEsol came within 15% on average of ten activation volumes of diffusion in Cu, Ag, Au and Al, but those are mostly the vacancy's formation. Five interstitials' anisotropies at rest in bcc metals came within 4% on average, though four were measured only as one range. No compound or saddle's anisotropy was checked. The k-mesh suits the barrier and the migration volume, in which its error mostly cancels, but is coarse for each state's own relaxation volume and dipole. ", "definitions": "Strain and stress are positive in tension. The conventional cell's a lies along x and its b in the plane of x and y, and tensors are listed as xx, yy, zz, yz, xz and xy. The elastic dipole is minus the formation energy's slope in the strain, with the atoms' chemical potentials fixed. The relaxation volume is that energy's slope in the pressure, where 1 Å³ is 6.24 meV/GPa. It's the crystal's change of volume at a fixed number of sites. An atom's listed neighbours are only its nearest, and may leave out bonds that are over about a tenth longer. So these volumes and the series leave out the new site that a vacancy's atom may take elsewhere, which its formation volume and enthalpy would include. The barrier is the saddle's energy over the lowest form's, which needn't lie beside it, and leaves out the defect's formation. The migration dipole is the saddle's less the mean over the lowest form's orientations, and a positive migration volume means that pressure raises the barrier. Under biaxial strain the crystal is a film on the named plane with a free face, and under uniaxial stress a bar along the named direction with free sides, both by linear elasticity. Slopes are for the printed orientation under each equivalent plane or direction. The series takes at each sign the one that lowers the energy most, as if the defect could turn, and does so for the form and the saddle separately, so it gives the easiest copy of this hop, which needn't be enough for long-range travel. The barrier's slopes hold only while a strain splits the lowest form's orientations by less than kT.", "notes": ["Another saddle on the path lay within 0.15 eV of this one, and could become the highest under strain."], "host_crystal": {"space_group": "Im-3m", "a_b_c_Å": {"PBEsol": [3.281, 3.281, 3.281], "r²SCAN": [3.304, 3.304, 3.304], "RPBE": [3.339, 3.339, 3.339]}, "volume_per_atom_Å3": {"PBEsol": 17.65, "r²SCAN": 18.04, "RPBE": 18.61}, "bulk_modulus_GPa": {"PBEsol": 206, "r²SCAN": 201, "RPBE": 186}, "elastic_constants_in_PBEsol_GPa": {"C11": 286, "C12": 166, "C44": 77}}, "lowest_form": {"structure_in_PBEsol": {"point_group_within_0.04_Å": "4mm", "in_words": "One Si has 8 Ta at 2.77 to 2.84 Å and 1 Ta at 3.09 Å, and lies on a site of Ta, which in the perfect crystal has 8 neighbours at a mean 2.84 Å. A site of Ta, which in the perfect crystal has 8 neighbours at a mean 2.84 Å, is empty, with 8 Ta at 2.65 to 2.70 Å from its middle.", "nearest_atoms_Å": ["Si -1.71 0.00 0.00", "Ta 0.15 1.51 -1.51", "Ta 0.15 1.51 1.51", "Ta 0.15 -1.51 -1.51", "Ta 0.15 -1.51 1.51", "Ta 3.28 1.56 -1.56", "Ta 3.28 1.56 1.56", "Ta 3.28 -1.56 -1.56", "Ta 3.28 -1.56 1.56", "Ta -3.19 -1.65 -1.65", "Ta -3.19 -1.65 1.65", "Ta -3.19 1.65 -1.65", "Ta -3.19 1.65 1.65", "Ta -4.80 0.00 0.00"]}, "Bader_charges_and_volumes_in_PBEsol": "Si -0.99 e and 18.2 Å³", "elastic_dipole_eV": {"PBEsol": [-16.2, -17.5, -17.5, 0.0, 0.0, 0.0], "r²SCAN": [-16.8, -17.7, -17.7, 0.0, 0.0, 0.0], "RPBE": [-15.9, -16.5, -16.5, 0.0, 0.0, 0.0]}, "relaxation_volume_Å3": {"PBEsol": -13.3, "r²SCAN": -13.9, "RPBE": -14.1}}, "saddle": {"structure_in_PBEsol": {"point_group_within_0.04_Å": "m", "in_words": "One Si has 8 Ta at 2.75 to 2.90 Å, and lies on a site of Ta, which in the perfect crystal has 8 neighbours at a mean 2.84 Å. One Ta lies between the sites, with 5 Ta at 2.72 to 2.85 Å and 1 Si at 2.75 Å. A site of Ta, which in the perfect crystal has 8 neighbours at a mean 2.84 Å, is empty, with 6 Ta at 2.65 to 2.85 Å and 1 Si at 2.90 Å from its middle. A site of Ta, which in the perfect crystal has 8 neighbours at a mean 2.84 Å, is empty, with 7 Ta at 2.63 to 2.88 Å from its middle.", "nearest_atoms_Å": ["Si -0.61 -1.91 0.61", "Ta 0.17 0.61 -0.17", "Ta -2.10 -0.10 2.10", "Ta 2.56 1.38 -2.56", "Ta 2.56 -1.72 0.54", "Ta -0.54 -1.72 -2.56", "Ta 2.60 -1.74 -2.60", "Ta -2.30 -0.19 -0.99", "Ta 0.99 -0.19 2.30", "Ta -2.16 3.04 -0.98", "Ta 0.98 3.04 2.16", "Ta -2.18 3.03 2.18", "Ta 1.01 -3.48 -1.01", "Ta -2.24 -3.43 -1.05", "Ta 1.05 -3.43 2.24", "Ta -2.25 -3.44 2.25", "Ta 2.71 1.46 0.60", "Ta -0.60 1.46 -2.71", "Ta 1.03 3.19 -1.03"]}, "Bader_charges_and_volumes_in_PBEsol": "Si -0.92 e and 17.9 Å³; Ta +0.10 e and 20.2 Å³", "elastic_dipole_eV": {"PBEsol": [-16.2, -16.8, -16.2, -2.0, 2.4, 2.0], "r²SCAN": [-16.6, -17.5, -16.6, -1.9, 2.0, 1.9], "RPBE": [-15.2, -16.2, -15.2, -1.8, 2.0, 1.8]}, "relaxation_volume_Å3": {"PBEsol": -12.8, "r²SCAN": -13.5, "RPBE": -13.4}}, "hop": {"largest_moves_between_its_ends": "Ta by (1.4, -1.4, -1.4) Å", "barrier_eV": {"PBEsol": 0.82, "r²SCAN": 0.91, "RPBE": 0.82}, "migration_dipole_eV": {"PBEsol": [0.9, 0.3, 0.9, -2.0, 2.4, 2.0], "r²SCAN": [0.9, -0.1, 0.9, -1.9, 2.0, 1.9], "RPBE": [1.1, 0.1, 1.1, -1.8, 2.0, 1.8]}, "migration_volume_Å3": {"PBEsol": 0.5, "r²SCAN": 0.4, "RPBE": 0.7}, "slopes_of_the_barrier": {"meV_per_%_of_biaxial_strain": {"(1 1 0), (0 1 -1)": {"PBEsol": 32, "r²SCAN": 29, "RPBE": 25}, "(1 -1 0), (0 1 1)": {"PBEsol": -49, "r²SCAN": -46, "RPBE": -48}, "(1 0 -1)": {"PBEsol": -51, "r²SCAN": -39, "RPBE": -40}, "(1 0 1)": {"PBEsol": 47, "r²SCAN": 42, "RPBE": 39}}, "meV_per_%_of_strain_under_uniaxial_stress": {"[1 0 0], [0 0 1]": {"PBEsol": -5, "r²SCAN": -6, "RPBE": -7}, "[0 1 0]": {"PBEsol": 4, "r²SCAN": 8, "RPBE": 8}}}, "classical_rates_with_an_assumed_prefactor_of_1e13_per_s": {"at_400_°C": {"log10_of_hops_per_s": {"PBEsol": 6.9, "r²SCAN": 6.2, "RPBE": 6.9}, "factor_at_1_GPa_of_pressure": {"PBEsol": 0.95, "r²SCAN": 0.96, "RPBE": 0.93}, "range_of_the_methods_in_decades": 0.7}}}, "agreement_of_the_methods": "Each of the defect's volumes and slopes has 3 methods. Of the 8 that aren't close to zero, they agree on every sign, and their range is a median 19% of the largest size.", "series_in_PBEsol": {"hydrostatic_pressure": {"volume_change_%": [-1.5, 0.0, 1.5], "pressure_GPa": [3.18, 0.0, -3.0], "lowest_form": {"mean_distance_from_Si_to_its_9_nearest_Ta_Å": [2.816, 2.833, 2.85], "mean_distance_from_an_empty_site_of_Ta_to_its_neighbours_Å": [2.655, 2.674, 2.694]}, "saddle": {"mean_distance_from_Si_to_its_8_nearest_Ta_Å": [2.789, 2.804, 2.82], "mean_distance_from_an_empty_site_of_Ta_to_its_neighbours_less_any_that_has_left_its_site_Å": [2.748, 2.765, 2.784]}, "barrier_eV": [0.828, 0.819, 0.808]}, "biaxial_strain_on_(1 1 0)_unless_another_is_named": {"strain_%": [-2.0, -1.0, 0.0, 1.0, 2.0], "stress_GPa": [-6.45, -3.11, 0.0, 2.81, 5.25], "volume_change_per_unit_strain": 0.96, "lowest_form": {"plane": ["(1 1 0)", "(1 1 0)", null, "(0 1 -1)", "(0 1 -1)"], "mean_distance_from_Si_to_its_9_nearest_Ta_Å": [2.814, 2.824, 2.833, 2.847, 2.861], "mean_distance_from_an_empty_site_of_Ta_to_its_neighbours_Å": [2.646, 2.661, 2.674, 2.686, 2.698]}, "saddle": {"plane": ["(1 0 1)", "(1 0 1)", null, "(1 0 -1)", "(1 0 -1)"], "mean_distance_from_Si_to_its_8_nearest_Ta_Å": [2.784, 2.794, 2.804, 2.817, 2.83], "mean_distance_from_an_empty_site_of_Ta_to_its_neighbours_less_any_that_has_left_its_site_Å": [2.752, 2.759, 2.765, 2.781, 2.797]}, "barrier_eV": [0.747, 0.78, 0.819, 0.772, 0.719]}, "uniaxial_stress_along_[1 0 0]_unless_another_is_named": {"strain_%": [-1.0, 0.0, 1.0], "stress_GPa": [-1.66, 0.0, 1.61], "volume_change_per_unit_strain": 0.26, "lowest_form": {"direction": ["[0 1 0]", null, "[1 0 0]"], "mean_distance_from_Si_to_its_9_nearest_Ta_Å": [2.832, 2.833, 2.841], "mean_distance_from_an_empty_site_of_Ta_to_its_neighbours_Å": [2.671, 2.674, 2.678]}, "saddle": {"direction": ["[0 1 0]", null, "[1 0 0]"], "mean_distance_from_Si_to_its_8_nearest_Ta_Å": [2.799, 2.804, 2.806], "mean_distance_from_an_empty_site_of_Ta_to_its_neighbours_less_any_that_has_left_its_site_Å": [2.763, 2.765, 2.768]}, "barrier_eV": [0.819, 0.819, 0.822]}}, "run_times": ["PBEsol relaxation and search for lower states of the perfect supercell, in the DFT code (128 atoms): 106 s on 32 vCPUs (AMD EPYC).", "PBEsol relaxation and search for lower states, in the DFT code (127 atoms): 568 s on 32 vCPUs (AMD EPYC).", "PBEsol relaxations and searches for lower states under strain of the perfect supercell, in the DFT code, 7 runs (128 atoms): 295 to 2,877 s each on 32 vCPUs (AMD EPYC, Intel Xeon).", "PBEsol relaxations and searches for lower states under strain, in the DFT code, 3 runs (127 atoms): 1,279 to 2,448 s each on 32 vCPUs (AMD EPYC, AMD EPYC 9755, Intel Xeon).", "PBEsol saddle search, in the DFT code (127 atoms): 810 s on 32 vCPUs (AMD EPYC).", "PBEsol saddle search and search for lower states, in the DFT code (127 atoms): 1,249 s on 32 vCPUs (AMD EPYC).", "PBEsol saddle searches and searches for lower states under strain, in the DFT code, 3 runs (127 atoms): 1,873 to 5,806 s each on 32 vCPUs (AMD EPYC, Intel Xeon).", "PBEsol saddle searches and searches for lower states under strain, in the DFT code, in which at least one calculation stopped for want of memory (127 atoms): 2,312 s on 32 vCPUs (Intel Xeon).", "r²SCAN relaxation and search for lower states of the perfect supercell, in the DFT code (128 atoms): 153 s on 32 vCPUs (AMD EPYC).", "r²SCAN relaxation and search for lower states, in the DFT code (127 atoms): 1,078 s on 32 vCPUs (AMD EPYC).", "r²SCAN saddle search and search for lower states, in the DFT code (127 atoms): 1,988 s on 32 vCPUs (AMD EPYC).", "RPBE relaxation and search for lower states of the perfect supercell, in the DFT code (128 atoms): 99 s on 32 vCPUs (AMD EPYC).", "RPBE relaxation and search for lower states, in the DFT code (127 atoms): 550 s on 32 vCPUs (AMD EPYC).", "RPBE saddle search and search for lower states, in the DFT code (127 atoms): 1,625 s on 32 vCPUs (AMD EPYC)."]}